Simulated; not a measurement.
{"formula": "CaPdPb", "space_group": "P-62m", "property": "surface energy and work function", "of": {"face": "(1 0 -1 0)", "termination": "half a plane of CaPdPb, with Pb at 1.87 Å beneath it as cut"}, "method": {"name": "r²SCAN on a slab", "program": "dft", "known_error": "In our r²SCAN tests, work functions were 0.2 eV too low on average and up to 0.7 (37 faces of 16 crystals), and five elements' mean surface energies within 21% of measurement; compounds' are untested."}, "notes": ["The surface stress is rough: in our test on one face of a metal, it went from 0.8 to 1.9 N/m with the mesh and the thickness.", "The cut leaves half of one plane on each side, and a face that ends in a whole plane can have very different values.", "The slab is bare and stoichiometric. A learned potential (PET-OMat) chose its cut and starting positions, from which r²SCAN relaxed it. A reconstruction may have been missed, and no other thickness was tried.", "The values leave out spin–orbit coupling.", "The remaining notes are on the crystal's structure and ground state.", "A real form can lie above another if it is made at high pressure or temperature. DFT can also misrank two forms, as r²SCAN puts rutile above anatase, and hcp Co above bcc."], "caution": "The crystal's structure or ground state is in some doubt; see the notes after the results.", "structure": {"cell": {"a": 7.925, "c": 3.842}, "sites": [["Ca", "3f", 0.3977, 0, 0], ["Pd", "1a", 0, 0, 0], ["Pd", "2d", "1/3", "2/3", 0.5], ["Pb", "3g", 0.7283, 0, 0.5]], "relaxed_in": "r²SCAN", "starting_structure": "a measured one from the Crystallography Open Database", "slab": {"atoms": 36, "thickness_A": 13.7, "surface_cell": {"a": 3.84, "b": 15.85, "gamma": 90.0}}}, "values": {"surface_energy_J_per_m2": 0.9, "work_function_eV": 3.63, "tensile_surface_stress_averaged_over_directions_N_per_m": 0.4, "outer_atoms_move_out_from_slab_middle_A": {"Pd": -0.31, "Ca": -0.31, "Pb": 0.02}}, "ground_state": {"method": "r²SCAN", "program": "dft", "energy_above_hull_meV_per_atom": 6, "magnetic_order": "none"}, "notes_on_the_results": {"notes": ["The cut breaks 13.1 Ca–Pb (3.39 Å), 13.1 Ca–Pd (3.10 to 3.15 Å) and 9.9 Pd–Pb (2.89 to 2.92 Å) bonds per nm², for the two new faces together.", "Another cut of this face gives 0.88 J/m².", "The remaining notes are on the crystal's structure and ground state.", "The crystal lies 6 meV per atom above another structure of this formula, one from the Materials Project in space group Pnma."]}, "run_times": {"this_property": ["The learned potential PET-OMat, first guess at the structure, which DFT may not use (9 atoms): 7 s on 4 vCPUs (AMD EPYC).", "The learned potential PET-OMat, screening and relaxations of candidate slabs, 3 runs (at most 112 atoms): from 48 s (1 face) to 2.9 min (10 faces) on 16 vCPUs (Intel Xeon), summing to 4.7 min.", "r²SCAN relaxation in a fixed cell, 6 runs (cell with vacuum): from 48 s (18 atoms, 50 k-points, 4 steps) to 15 min (72 atoms, 15 k-points, 7 steps) on 16 vCPUs (Intel Xeon), summing to 23 min.", "r²SCAN single point, 8 runs: from 49 s (18 atoms, 105 k-points, cell with vacuum) to 6.2 min (72 atoms, 28 k-points, cell with vacuum) on 16 vCPUs (Intel Xeon), summing to 18 min.", "r²SCAN single point, 3 runs (9 atoms): from 3.8 min (1,020 k-points) to 6.0 min (1,176 k-points) on 4 vCPUs (Intel Xeon), summing to 14 min.", "Together these used 13 vCPU-hours.", "These runs were for 6 cuts of its faces together."]}}